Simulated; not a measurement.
{"formula": "BiSc6Se2S3", "space_group": "C2/m", "property": "optical response and colour of a metal", "method": {"name": "r²SCAN", "program": "dft", "known_error": "In our tests on 21 metals, its reflectance near 633 nm missed the measured one by 4 percentage points in the median, but by 19 to 28 in copper, TiN and AuAl₂, and in an earlier test by 38 in VN."}, "notes": ["The spectrum is that of independent particles, without local fields or spin–orbit coupling. The free electrons' damping isn't calculated, but taken as 0.1 eV. The transitions between bands are smeared by 0.1 eV, and their lifetimes, which would smooth peaks and dips, are left out.", "A reflectance is a flat surface's at normal incidence, and the colour is that of its mirror reflection in daylight. They and ε are means over polarisations. The film is free-standing and has that mean ε, and the sunlight is AM1.5G. The sphere is far smaller than the wavelength, and a value for a range is a mean over photon energy.", "The lowest plasmon is taken as the first energy at which ε₁ rises through zero with an ε₂ under 2, or under 5 if that zero is sharp. The strongest peak of energy loss can lie far higher. Over 8 eV ε₁ often grazes zero, so the plasmon can be many eV wide, and another zero could have counted. Its energy hasn't been tested against measurement."], "structure": {"cell": {"a": 16.826, "b": 3.802, "c": 7.757, "beta": 104.45}, "sites": [["Bi", "2a", 0, 0, 0], ["Sc", "4i", 0.1615, 0, 0.596], ["Sc", "4i", 0.1773, 0, 0.0663], ["Sc", "4i", 0.4936, 0, 0.2775], ["Se", "4i", 0.3318, 0, 0.6663], ["S", "2c", 0, 0, 0.5], ["S", "4i", 0.3341, 0, 0.1719]], "relaxed_in": "r²SCAN", "starting_structure": "a calculated one from the Alexandria database"}, "values": {"unscreened_plasma_energy_of_free_electrons_eV": 3.12, "least_unscreened_plasma_energy_over_polarisations_eV": 2.27, "polarisation_of_plasmon_and_onset": "in the direction in which the crystal conducts best", "lowest_plasmon_eV": 18.33, "interband_onset_eV": null, "reflectance_percent": {"450 nm": 31, "550 nm": 37, "633 nm": 42, "650 nm": 43}, "permittivity_at_633_nm": {"ε1": -0.55, "ε2": 9.9}, "interband_ε2": {"0.5 eV": 58, "0.75 eV": 24, "1 eV": 11, "1.25 eV": 12, "1.5 eV": 16, "2 eV": 9.5, "3 eV": 6.5, "5 eV": 6.6}, "plasmonic_quality_−ε1/ε2_at_633_nm": 0.06, "colour_CIELAB": {"L*": 67, "a*": 3, "b*": 8, "C*": 9}, "sunlight_absorbed_by_an_opaque_piece_percent": 51, "daylight_through_a_10_nm_film_percent": 46, "width_of_hyperbolic_range_eV": 0.51, "absorption_of_a_small_sphere_in_water_um2_per_um3": {"400 to 700 nm": 24, "700 to 1350 nm": 10}, "mean_interband_ε2_from_800_to_2500_nm": 20}, "ground_state": {"method": "r²SCAN", "program": "dft", "energy_above_hull_meV_per_atom": 77, "magnetic_order": "none"}, "notes_on_the_results": {"notes": ["The free electrons' plasma energy is 3.12 eV (3.6 at 49° from a, 3.3 along b and 2.3 at 34° from c). The plasmon is given for light polarised in the direction in which the crystal conducts best. That polarisation's ε₁ first rises through zero at 2.10 eV, but with an ε₂ of 6.7 that is too damped to count as a plasmon. The lowest zero that is sharp, or has little loss, is the plasmon at 18.33 eV.", "Up to 8 eV, the mean ε₂ of the transitions between bands has local peaks of 16 at 1.5 eV and 7.9 at 5.4 eV. For light polarised in the direction in which the crystal conducts best, the ε₂ of the transitions between bands is already over 1 at 0.3 eV, the lowest energy that is looked at, so no onset is given. A clear window, in which it stays under 1 just above the plasmon, is looked for only where the plasmon lies under 5 eV.", "At 633 nm, by axis, ε is −0.91 + 15i at 14° from c, −0.68 + 7.8i at 29° from a and −0.05 + 7.3i along b. Depending on the polarisation, the reflectance runs from 37 to 50%, a contrast of 13 points.", "The absorption of a small sphere of it in water has no strong, clear peak between 0.5 and 5 eV. The sphere's plasmon needs ε₁ near −3.5 and a small ε₂.", "From 0.76 eV to 1.27 eV the crystal is hyperbolic: ε₁ is negative for one polarisation and positive for another, and in both larger in size than ε₂. The loss matters least at 0.96 eV, where ε is −26 + 14i along b and 16 + 8.9i at 34° from c. Its lower end is set by the positive ε₁, and just beyond it ε is 8.6 + 9.1i at 34° from c. Its upper end is set by the negative ε₁, and just beyond it ε is −8.7 + 8.7i along b."]}, "run_times": {"this_property": ["r²SCAN single point with independent-particle optics (12 atoms, 288 k-points, 144-point k-mesh for the optics, 167 bands, k·p interpolation between the k-points): 59 s on 16 vCPUs (AMD EPYC)."]}}